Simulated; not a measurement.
{"formula": "Re3Ge7", "space_group": "Cmcm", "property": "Bader charges", "method": {"name": "r²SCAN, with Bader's analysis of the density", "program": "our DFT code", "known_error": "In our tests on over 100 crystals, our DFT code's and VASP's mean charges of an element differed by 0.01 e in the median, and by about 0.3 e at most, in perchlorates, where our DFT code's match a calculation with all the electrons."}, "notes": ["Sites are numbered by element in the order of the structure's list, and are given only where an element's atoms differ by 0.05 e or more.", "A Bader charge is not an oxidation state: in a salt it's usually smaller, and in an alloy it also counts how the atoms share the space.", "Our own script averages the atoms' charges, and gives any maximum of the density on a bond between two like atoms of a non-metal or metalloid to those atoms.", "Electrons between the atoms, as in an electride, count as an atom's unless the density has a maximum there.", "The values leave out spin–orbit coupling."], "values": {"mean_charges_e": {"Re": -0.23, "Ge": 0.1}, "charges_of_unlike_sites_e": {"Re1": -0.3, "Re2": -0.19, "Ge1": 0.18, "Ge2": 0.09, "Ge3": 0.06, "Ge4": 0.1}, "mean_basin_volumes_Å3": {"Re": 17.4, "Ge": 15.6}}, "structure": {"cell": {"a": 3.251, "b": 9.022, "c": 22}, "sites": [["Re", "4c", 0, 0.0173, 0.25], ["Re", "8f", 0, 0.4264, 0.5594], ["Ge", "4c", 0, 0.734, 0.25], ["Ge", "8f", 0, 0.1455, 0.5312], ["Ge", "8f", 0, 0.1747, 0.1364], ["Ge", "8f", 0, 0.4399, 0.1622]], "relaxed_in": "r²SCAN", "starting_structure": "a calculated one from the Materials Project"}, "ground_state": {"method": "r²SCAN", "program": "our DFT code", "energy_above_hull_meV_per_atom": 31, "magnetic_order": "none"}, "run_times": {"this_property": ["Our DFT code, r²SCAN single point with Bader charges (20 atoms, 320 k-points): 42 s on 16 vCPUs (AMD EPYC)."]}}